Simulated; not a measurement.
{"formula": "BaAg2SnSeS3", "space_group": "P1", "property": "point defect", "of": {"defect": "S on Se's site"}, "method": {"name": "HSE06 supercell at one k-point, with the atoms held where r²SCAN+rVV10 left them after a search in PBEsol, and corrected for its size", "program": "VASP 6.6.1, with our DFT code for the band gap and the permittivities, and pydefect 0.10.1 for the correction"}, "notes": ["Charges from +2 to −2 were calculated, in a supercell of 48 atoms whose images lie 10.9 Å apart. There, at one mean-value k-point, away from Γ, VASP relaxed 16 defect structures with PBEsol, and then, with r²SCAN+rVV10, the best at each charge that the defect held. A relaxation stops, often at its first step in the second functional, once it is predicted to gain under 4 meV more in the first or 8 meV in the second, and that gain is counted. One that runs out of steps may have up to 50 meV left. The size correction (after Kumagai and Oba) uses a static permittivity of 10.1 to 14.6 by axis.", "VASP then ran HSE06 on three of the defect's structures and on the perfect cell, with the atoms held. Those are the states that were stable in r²SCAN or might become so, and the hybrid hasn't tested any other charge. The valence-band top is the perfect cell's highest level, moved by r²SCAN's step from its k-point to the true top, and the gap of 1.2 eV is HSE06's by our DFT code. These values leave out spin–orbit coupling, which hardly changes the ground state's gap.", "An electron that might trap itself beside it wasn't sought. Only the nearest neighbours are listed, so longer bonds may be left out.", "The remaining notes are on the crystal's structure and ground state.", "r²SCAN+rVV10 puts Cu's and Ag's filled d levels too high, so such a compound's gap is typically 0.6 to 1.1 eV too narrow, and can close."], "caution": "Some of these results are doubtful; see the notes after them.", "values": {"host_band_gap_eV": 1.21, "stable_charges": [0], "further_charges_may_be_stable": true, "transition_levels": []}, "structure": {"cell": {"a": 6.4, "b": 6.44, "c": 6.487, "alpha": 115.2, "beta": 111.86, "gamma": 101.19}, "sites": [["Ag", "1a", 0, 0, 0], ["Ag", "1a", 0.3861, 0.356, 1.0005], ["Ba", "1a", 0.7019, 0.1931, 0.512], ["Sn", "1a", 0.1956, 0.6853, 0.4907], ["Se", "1a", 0.2312, 0.7214, 0.9069], ["S", "1a", 0.1741, 0.0612, 0.5101], ["S", "1a", 0.5612, 0.6531, 0.4849], ["S", "1a", 0.8306, 0.3162, 0.105]], "relaxed_in": "r²SCAN+rVV10", "starting_structure": "a calculated one from the Open Quantum Materials Database"}, "ground_state": {"method": "r²SCAN+rVV10", "program": "our DFT code", "energy_above_hull_meV_per_atom": 4, "magnetic_order": "none"}, "notes_on_the_results": {"notes": ["The study in r²SCAN has these doubts. At a charge of −2, but for the move of the conduction-band bottom to HSE06's, electrons are bound hardly more deeply than in the perfect crystal, if at all, and may lie on the host. So that charge isn't counted. Whether a charge more negative than 0 is stable isn't known, since that turns on an energy that this method can't give. The hybrid ran only on its structures, so a level beside a charge of −2 isn't settled here either.", "The defect is neutral at every Fermi level, with no level found in the gap. No positive state was found to be stable in the gap. No negative state was found to be stable in the gap (though the crossing (0/−2) lies only 0.08 eV inside the conduction band).", "Counting from the valence-band top, the study from r²SCAN+rVV10's energies, in the same gap, has (0/−2) at 1.12 eV. Not all of that study's levels are settled.", "At a charge of 0, it has 1 Sn at 2.41 Å, 2 Ag at 2.45 to 2.94 Å and 2 Ba at 3.31 Å, where Se had 1 Sn at 2.53 Å, 2 Ag at 2.56 to 2.93 Å and 2 Ba at 3.35 Å."], "on_the_method": {"known_error": "This sort of defect wasn't checked systematically, but donors' levels deeper than 0.1 eV were 0.3 eV from measured ones on average, and anion vacancies' 0.5 eV."}}, "run_times": {"this_property": ["Our DFT code, r²SCAN single point (8 atoms, 4×4×4 k-mesh): 13 s on 4 vCPUs (AMD EPYC).", "Our DFT code, r²SCAN single point (8 atoms, 6×6×6 k-mesh): 13 s on 16 vCPUs (AMD EPYC).", "Our DFT code, r²SCAN single point with band energies (8 atoms, 5×5×5 k-mesh, bands at 373 k-points): 24 s on 16 vCPUs (AMD EPYC).", "Our DFT code, r²SCAN single point with band energies, 2 runs (8 atoms, 5×5×5 k-mesh): 21 s (bands at 15 k-points) and 25 s (bands at 30 k-points) on 4 vCPUs (AMD EPYC).", "Our DFT code, HSE06 single point with band energies (8 atoms, 100 k-points, bands at 2 k-points): 5.1 min on 16 vCPUs (AMD EPYC).", "Our DFT code, r²SCAN single point with band energies (8 atoms, 5×5×5 k-mesh, bands at 4 k-points): 26 s on 4 vCPUs (AMD EPYC).", "Our DFT code, r²SCAN DFPT Γ-point phonons, permittivity and Born charges with their ground state (8 atoms, 5×5×5 k-mesh, further k-points of its own for the field's response): 73 s on 16 vCPUs (AMD EPYC).", "pydefect, finite-size charge corrections, 17 runs: 2 to 3 s each on 4 vCPUs (AMD EPYC), summing to 42 s.", "Its runs, timed or not, include those on the perfect crystal, and the semilocal search for the defect's structures."]}}